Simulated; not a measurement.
{"formula": "BaSrMgAs2", "space_group": "Cmc2_1", "property": "infrared spectrum", "method": {"name": "r²SCAN+rVV10, from the harmonic vibrations at Γ and the Born charges, with the response to a field in r²SCAN", "program": "dft", "known_error": "In our tests of r²SCAN on 200 measured infrared and Raman lines of 41 crystals, half of the frequencies were within 1.6% and nine in ten within 7%, soft ones worst, but no intensity was compared with a measurement."}, "notes": ["By symmetry, the optical modes are 5A2, seen in Raman spectra alone; and 9A1 + 4B1 + 9B2, seen in both Raman and infrared spectra.", "Only a few kinds of bond are examined in naming a mode's motion, so it may also stretch others.", "The lines are at their harmonic, transverse frequencies. Stability away from Γ wasn't calculated. Intensities are areas, averaged over directions and for a mole of the formula as it's written. A relative one has the largest as 100, and is null where symmetry forbids the line. Brackets give the direction of the field that is absorbed. Only the main shares of the kinetic energy are given.", "The remaining notes are on the crystal's structure and ground state.", "The gap in r²SCAN+rVV10 is typically 20 to 30% too narrow, by our tests."], "caution": "Some of these results are doubtful; see the notes after them.", "values": {"infrared_active_lines": 22, "strongest_line_cm-1": 149, "its_intensity_km_per_mol": 251, "total_intensity_km_per_mol": 1413, "highest_polar_longitudinal_frequency_cm-1": 294, "lines": [{"frequency_cm-1": 64, "symmetry": "A2", "relative_intensity": null, "raman_active": true, "kinetic_energy": "Ba 92%"}, {"frequency_cm-1": 68, "symmetry": "A1 (∥ c)", "relative_intensity": 5, "raman_active": true, "kinetic_energy": "Ba 68%, As 26%"}, {"frequency_cm-1": 71, "symmetry": "B1 (∥ a)", "relative_intensity": 6, "raman_active": true, "kinetic_energy": "Ba 57%, Sr 28%"}, {"frequency_cm-1": 78, "symmetry": "B2 (∥ b)", "relative_intensity": 0, "raman_active": true, "kinetic_energy": "Ba 69%, As 20%"}, {"frequency_cm-1": 81, "symmetry": "A1 (∥ c)", "relative_intensity": 1, "raman_active": true, "kinetic_energy": "Sr 40%, Ba 35%, As 23%"}, {"frequency_cm-1": 89, "symmetry": "A1 (∥ c)", "relative_intensity": 0, "raman_active": true, "kinetic_energy": "Sr 48%, Ba 26%, As 25%"}, {"frequency_cm-1": 104, "symmetry": "B2 (∥ b)", "relative_intensity": 28, "raman_active": true, "kinetic_energy": "As 65%, Ba 19%"}, {"frequency_cm-1": 107, "symmetry": "A2", "relative_intensity": null, "raman_active": true, "kinetic_energy": "Sr 68%, As 26%"}, {"frequency_cm-1": 112, "symmetry": "B2 (∥ b)", "relative_intensity": 48, "raman_active": true, "kinetic_energy": "Ba 58%, As 29%"}, {"frequency_cm-1": 116, "symmetry": "A2", "relative_intensity": null, "raman_active": true, "kinetic_energy": "As 59%, Sr 27%"}, {"frequency_cm-1": 120, "symmetry": "A1 (∥ c)", "relative_intensity": 35, "raman_active": true, "kinetic_energy": "As 63%, Ba 28%"}, {"frequency_cm-1": 124, "symmetry": "B1 (∥ a)", "relative_intensity": 13, "raman_active": true, "kinetic_energy": "As 79%"}, {"frequency_cm-1": 129, "symmetry": "A2", "relative_intensity": null, "raman_active": true, "kinetic_energy": "As 94%"}, {"frequency_cm-1": 132, "symmetry": "B2 (∥ b)", "relative_intensity": 12, "raman_active": true, "kinetic_energy": "Sr 60%, As 15%"}, {"frequency_cm-1": 137, "symmetry": "A1 (∥ c)", "relative_intensity": 4, "raman_active": true, "kinetic_energy": "As 67%, Sr 26%"}, {"frequency_cm-1": 143, "symmetry": "A1 (∥ c)", "relative_intensity": 27, "raman_active": true, "kinetic_energy": "As 53%, Sr 38%"}, {"frequency_cm-1": 149, "symmetry": "B1 (∥ a)", "relative_intensity": 100, "raman_active": true, "kinetic_energy": "As 57%, Sr 42%"}, {"frequency_cm-1": 150, "symmetry": "B2 (∥ b)", "relative_intensity": 0, "raman_active": true, "kinetic_energy": "As 77%, Sr 16%"}, {"frequency_cm-1": 159, "symmetry": "A1 (∥ c)", "relative_intensity": 24, "raman_active": true, "kinetic_energy": "As 81%"}, {"frequency_cm-1": 160, "symmetry": "B2 (∥ b)", "relative_intensity": 24, "raman_active": true, "kinetic_energy": "As 67%, Sr 32%"}, {"frequency_cm-1": 163, "symmetry": "B2 (∥ b)", "relative_intensity": 12, "raman_active": true, "kinetic_energy": "As 76%, Sr 22%"}, {"frequency_cm-1": 190, "symmetry": "A1 (∥ c)", "relative_intensity": 69, "raman_active": true, "kinetic_energy": "Mg 83%, As 16%", "motion": "stretches Mg–As"}, {"frequency_cm-1": 221, "symmetry": "B2 (∥ b)", "relative_intensity": 2, "raman_active": true, "kinetic_energy": "Mg 75%, Sr 18%", "motion": "stretches Mg–As"}, {"frequency_cm-1": 257, "symmetry": "B2 (∥ b)", "relative_intensity": 54, "raman_active": true, "kinetic_energy": "Mg 91%", "motion": "stretches Mg–As"}, {"frequency_cm-1": 265, "symmetry": "A1 (∥ c)", "relative_intensity": 10, "raman_active": true, "kinetic_energy": "Mg 86%", "motion": "stretches Mg–As"}, {"frequency_cm-1": 273, "symmetry": "B1 (∥ a)", "relative_intensity": 89, "raman_active": true, "kinetic_energy": "Mg 85%", "motion": "stretches Mg–As"}, {"frequency_cm-1": 274, "symmetry": "A2", "relative_intensity": null, "raman_active": true, "kinetic_energy": "Mg 86%", "motion": "stretches Mg–As"}]}, "structure": {"cell": {"a": 4.53, "b": 17.522, "c": 7.593}, "sites": [["Ba", "4a", 0, 0.2026, 0], ["Sr", "4a", 0, 0.0322, 0.3169], ["Mg", "4a", 0, 0.4079, 0.1643], ["As", "4a", 0, 0.1644, 0.5801], ["As", "4a", 0, 0.4435, 0.522]], "relaxed_in": "r²SCAN+rVV10", "starting_structure": "a calculated one, made by putting other elements into a structure from the Materials Project or the Crystallography Open Database and relaxing it with the learned potential PET-OMat"}, "ground_state": {"method": "r²SCAN+rVV10", "program": "dft", "energy_above_hull_meV_per_atom": 0, "magnetic_order": "none"}, "notes_on_the_results": {"notes": ["The second strongest line, at 273 cm⁻¹, is 89% as strong as the strongest, so a small error could make them change places.", "The Born charges, as means over directions and each element's atoms, are 2.54 for Ba, 2.06 for Sr, 1.69 for Mg and −3.14 for As. A line's dipole needn't follow from the mean Born charges, since their principal values run from 1.92 to 3.33 for Ba and from 1.56 to 2.34 for Sr."]}, "run_times": {"this_property": ["r²SCAN+rVV10 finite-difference Γ-point phonons with their ground state (10 atoms, 80 k-points): 1.9 min on 16 vCPUs (AMD EPYC).", "r²SCAN DFPT permittivity and Born charges with their ground state (10 atoms, 80 k-points, 270-point k-mesh for the density and further k-points of its own for the field's response): 17 min on 4 vCPUs (AMD EPYC 7R43).", "Together these used 98 vCPU-minutes."]}}